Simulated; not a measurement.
{"property": "capture of carriers at a defect's level", "host": "zinc-blende GaP", "formula": "GaP", "space_group": "F-43m", "defect": "Pd on a site of Ga", "symbol": "Pd_Ga", "level": "(+1/0)", "series": ["Capture at the levels of Pd_Ga in zinc-blende GaP", "Capture at the (+1/0) level of Pd_Ga in zinc-blende GaP, alone and with a neighbouring defect", "Capture at the (+1/0) level of defects on a site of Ga in zinc-blende GaP", "Capture at the (+1/0) level of Pd on a cation's site, in several hosts"], "method": "Every value is calculated by DFT, and not measured, in our plane-wave PAW DFT code. Each is under its method's name: the screened hybrid HSE06; DD-r²SCAN, which is r²SCAN with a share of 1/ε∞ = 0.107 of unscreened exact exchange; the middle-range hybrid HISS; or plain r²SCAN, whose gap is too narrow. The cell has 216 sites, on r²SCAN's lattice, with one mean-value k-point and smooth cutoffs centred on 360 eV (HSE06 and HISS) and 390 eV (DD-r²SCAN and r²SCAN). Each charge's start came from a search of many sites, shapes and spins in r²SCAN and HSE06. HSE06 relaxed those starts. To find two states that a downhill path joins, one charge's structure is then given the other charge and relaxed. Each method relaxed both states at those spins, and followed each along the line through the minima, with closed shells kept unpolarised. Lower electronic states were searched for at both minima's structures, and not at the other points. The points take a looser SCF tolerance than the default, which moved a test's energy by under 0.2 meV. Where the carrier leaves its orbital on the defect, the difference of the two curves is extended as a straight line. Levels have Kumagai and Oba's correction (Phys. Rev. B 89, 195205), and count from that method's own band edges. The ions beyond the cell are added, as a second vibration that a point charge displaces, to the relaxation energies, Huang–Rhys factors, light, barriers and cross-sections. Cross-sections follow Alkauskas, Yan and Van de Walle (Phys. Rev. B 90, 075202), on each method's anharmonic curves. All take HSE06's electron–phonon coupling with the bands within 26 meV of the edge, uncorrected for the cell's charge, and a point charge's Sommerfeld factor at HSE06's harmonic mean mass. That analysis is by our own code. There is no spin–orbit coupling, dispersion term, vibrational entropy or narrowing of the gap by vibrations.", "lab_check": {"result": "This kind missed most of the marks that were set before it was compared with measurements. Only its levels passed. The figures are HSE06's, mostly for Si, Ge and GaN, and no gate oxide or silicon nitride was checked.", "levels": "Passed in HSE06 and DD-r²SCAN, and missed in the other two. 55 of 57 were found, and missed by 0.13 eV on average (10% of the gap), and by up to 0.67. DD-r²SCAN's missed by 0.13, HISS's by 0.18 and r²SCAN's by 0.28. Differences within a host missed by 0.14 eV, which is 90% of their mean size, though those over 0.2 eV had the right sign in 93% of pairs. The only three in oxides (Ga₂O₃ and ZnO) were all about 0.4 eV too shallow (34 to 71% of their depth). HSE06's gaps of GaN and AlN are 8% too narrow, and the other hybrids' 5 to 16% too wide. Oxides' gaps may be further off.", "relaxation_energies": "Missed. 20 were too large by 0.17 eV on average (53% of the measured mean), as an offset and not a factor, and the other hybrids' were larger still. In GaN about 0.07 eV of that comes from how the measured ones are defined. Changes within a host were good to 28%, and those over 0.1 eV had the right sign in 96% of pairs. Ten phonon energies were 37% too low, largely as they leave out the ions beyond the cell.", "light": "Missed. All 16 energies were too low, by 0.45 eV on average (17%; DD-r²SCAN's missed by 12% and HISS's by 11%) and by up to 1.3 in ZnO, though changes over 0.2 eV within a host all had the right sign. Ten widths in GaN were within 11% on average, but their order was unreliable.", "cross_sections": "Missed badly. 30 of 44 got a value. The 16 that release under three times their relaxation energy were off by a median factor of 10, and by up to 10⁵. The other 14 were off by a median factor of about 6,000, and by up to 10¹⁰ or more, nearly all too low, as were all 7 at attractive centres.", "barriers": "Missed. The cross-sections' own had a value for only 11, which missed by 0.02 eV on average, or as much as their size. Of the 16 classical barriers on the curves, 8 were under 0.1 eV, and the rest were 0.12 to 2.3 eV. So a high barrier or a small cross-section here doesn't show that the real capture is slow."}, "known_error": "A random sample, of 69 levels of 25 defects, was repeated in HSE06 in a cell about twice as large, at one k-point. In gaps over 2 eV the levels moved by 0.3% of the gap on average, the relaxation energies by 1.5% of their mean and the barriers by 5% of theirs. In narrower gaps those were 1.3%, 7% and 27%, the last mostly in a few cases. Cross-sections typically moved under twofold, but at worst by over 10⁵ (in Ge). By the later, fuller set of those repeats, about one in nine distances between the minima, and one in seven Huang–Rhys factors, moved by 10% or more. Searching 26 crossings in all coordinates changed their barriers by about 20% of their mean, and lowered 5 by over 0.1 eV. In a small cell, VASP's HSE06 repeated 172 sums of the two relaxation energies to 0.3% of their mean in the wider gaps, and to 0.5% in the narrower. In one more it ended in another electronic state, and was 55% higher. A barrier that rests on an extended curve is rough. Searching 47 defects again, with three times the random moves, found a state that was over 0.1 eV lower at 5 of their 154 stable charges (3%), all in oxides.", "definitions": "Q is the mass-weighted distance along the straight line from the higher charge's minimum (x = 0) to the lower's (x = 1). A charge's relaxation energy is its energy at the other's structure above its own minimum. Its phonon energy is from the cell's curvature along Q about that minimum, and its Huang–Rhys factor counts the phonons in its relaxation. A barrier on the curves is the least classical energy at which the two states meet, with the carrier at its band's edge. Tunnelling or a crossing off the line can make a real activation energy far lower, and a repulsive centre's field adds to it. Marcus's is (released − λ)²/4λ, for the mean relaxation energy λ, where the two are within twofold. A capture is inverted if it releases more than the final charge's relaxation energy. Light's energies are vertical ones, between the level and that band's edge. They're given where they lie in the gap and both charges keep the carrier on the defect, and don't show that it glows. A width is at half height, for a Gaussian. It takes one vibration along the line for all those in the cell, and so is narrower than they would give wherever soft and stiff ones both take part. A cross-section is for direct capture by many phonons alone, into one final structure, and is the coefficient over √(3kT/m), with the density-of-states mass. It leaves out capture through excited or hydrogen-like states, other vibrations, Auger capture and light, so a real one can be far larger. The carrier is taken to be in its band, though many oxides trap holes by themselves. A host's atom between the sites, with an empty site beside it, has sometimes just swung aside by about 1 Å, with its bonds whole. A small v is a vacancy.", "notes_with_values_in_HSE06_unless_they_name_another_method": ["Some of these results are doubtful; see the notes after them."], "band_gap_eV": {"HSE06": 2.26, "DD-r²SCAN": 2.35, "HISS": 2.54, "r²SCAN": 1.85}, "level_above_valence_band_eV": {"HSE06": 0.15, "DD-r²SCAN": 0.2, "HISS": 0.14, "r²SCAN": 0.1}, "distance_between_the_minima_u½Å": {"HSE06": 1.55, "DD-r²SCAN": 1.34, "HISS": 1.61, "r²SCAN": 1.2}, "longest_move_of_an_atom_Å": {"HSE06": 0.08, "DD-r²SCAN": 0.07, "HISS": 0.1, "r²SCAN": 0.06}, "part_of_each_relaxation_energy_from_ions_beyond_the_cell_eV": 0.02, "states": [{"charge": 1, "net_spin_μB": 2, "structure_in_HSE06": "One Pd lies on a 4-fold site of Ga, with 4 P at 2.32 to 2.36 Å.", "relaxation_energy_eV": {"HSE06": 0.1, "DD-r²SCAN": 0.09, "HISS": 0.12, "r²SCAN": 0.07}, "phonon_energy_meV": {"HSE06": 17, "DD-r²SCAN": 17, "HISS": 18, "r²SCAN": 16}, "Huang_Rhys_factor": {"HSE06": 5.2, "DD-r²SCAN": 4.1, "HISS": 6.0, "r²SCAN": 3.3}}, {"charge": 0, "net_spin_μB": 3, "structure_in_HSE06": "One Pd lies on a 4-fold site of Ga, with 4 P at 2.36 Å.", "relaxation_energy_eV": {"HSE06": 0.12, "DD-r²SCAN": 0.1, "HISS": 0.15, "r²SCAN": 0.08}, "phonon_energy_meV": {"HSE06": 19, "DD-r²SCAN": 19, "HISS": 20, "r²SCAN": 18}, "Huang_Rhys_factor": {"HSE06": 5.8, "DD-r²SCAN": 4.6, "HISS": 6.6, "r²SCAN": 3.6}}], "electron_capture": {"reaction": "Pd_Ga(+1) + e⁻ → Pd_Ga(0)", "centre": "attractive", "energy_released_eV": {"HSE06": 2.11, "DD-r²SCAN": 2.15, "HISS": 2.4, "r²SCAN": 1.75}, "barrier_on_the_curves_eV": {"HSE06": "over 2.5", "DD-r²SCAN": "over 2.5", "HISS": "over 2.5", "r²SCAN": "over 2.5"}, "Marcus's_barrier_eV": {"HSE06": "over 2.5", "DD-r²SCAN": "over 2.5", "HISS": "over 2.5", "r²SCAN": "over 2.5"}, "emitted_light_eV": {"HSE06": 1.99, "DD-r²SCAN": 2.05, "HISS": 2.25, "r²SCAN": 1.67}, "its_width_at_0_K_eV": {"HSE06": 0.13, "DD-r²SCAN": 0.13, "HISS": 0.15, "r²SCAN": 0.11}, "absorbed_light_that_frees_the_carrier_eV": {"HSE06": 2.21, "DD-r²SCAN": 2.24, "HISS": 2.53, "r²SCAN": 1.82}, "doubts_on_the_cross_section": "In HSE06 the capture releases over three times its relaxation energy, where one vibration gives far too little, and other routes usually take over. The coupling is that of one of several orbitals of nearly the same energy, so the carrier's own may differ. An attractive centre often captures much faster through its hydrogen-like states.", "direct_multiphonon_cross_section_at_300_K_cm²": {"HSE06": "under 1e-24", "DD-r²SCAN": "under 1e-24", "HISS": "under 1e-24", "r²SCAN": "under 1e-24"}, "in_HSE06": {"coupling_eV_per_u½Å": 0.0058, "coupling_taken_at": "Pd_Ga(0)", "Sommerfeld_factor_at_300_K": 7.9}}, "hole_capture": {"reaction": "Pd_Ga(0) + h⁺ → Pd_Ga(+1)", "centre": "neutral", "energy_released_eV": {"HSE06": 0.15, "DD-r²SCAN": 0.2, "HISS": 0.14, "r²SCAN": 0.1}, "barrier_rests_on_an_extended_curve_in": "HSE06, DD-r²SCAN, HISS and r²SCAN", "barrier_on_the_curves_eV": {"HSE06": 0.01, "DD-r²SCAN": 0.04, "HISS": 0.0, "r²SCAN": 0.0}, "Marcus's_barrier_eV": {"HSE06": 0.0, "DD-r²SCAN": 0.03, "HISS": 0.0, "r²SCAN": 0.0}, "emitted_light_eV": {"DD-r²SCAN": 0.11}, "absorbed_light_that_frees_the_carrier_eV": {"HSE06": 0.27, "DD-r²SCAN": 0.3, "HISS": 0.29, "r²SCAN": 0.18}, "direct_multiphonon_cross_section_at_300_K_cm²": {"HSE06": 3.8e-14, "DD-r²SCAN": 1.4e-14, "HISS": 3.6e-14, "r²SCAN": 3e-14}, "its_range_among_the_hybrids_in_decades": 0.4, "in_HSE06": {"coupling_eV_per_u½Å": 0.029, "coupling_taken_at": "Pd_Ga(+1)", "Sommerfeld_factor_at_300_K": 1.0, "coefficient_at_300_K_cm³_per_s": 5.5e-07, "cross_section_cm²": {"150 K": 5.3e-14, "450 K": 2.9e-14}, "its_activation_energy_near_300_K_eV": -0.01}}, "agreement_between_methods": {"the_level_lies": {"in the gap's lower half": "HSE06, DD-r²SCAN, HISS and r²SCAN"}, "the_lower_barrier_on_the_curves_is": {"the hole's": "HSE06, DD-r²SCAN, HISS and r²SCAN"}, "the_electron's_capture_is": {"inverted": "HSE06, DD-r²SCAN, HISS and r²SCAN"}, "the_hole's_capture_is": {"inverted": "HSE06, DD-r²SCAN, HISS and r²SCAN"}, "range_of_λ_among_the_hybrids_as_percent_of_its_mean": 36}, "atoms_in_HSE06": {"orbital_that_takes_the_carrier": "By Löwdin's projections at x = 0.5 and one k-point, which can make like atoms differ, it has 25% on P1 (mostly p), 17% on Pd1 (mostly d), 8% on P2 (mostly p) and 5% on P3 (mostly p), and 13% on the half of the atoms that is furthest from the defect.", "bonds_and_near_distances_that_change_most_Å_from_+1_to_0": ["Ga1–P2 2.405 → 2.357", "Ga4–P1 2.402 → 2.357", "Ga2–P3 2.396 → 2.357", "Ga5–P1 2.393 → 2.357", "P1–Pd1 2.324 → 2.360", "Ga3–P4 2.382 → 2.359"], "columns": "atom | place at x = 0, in Å from the defect's middle | move to x = 1, in Å | moments at x = 0 and 1, in μB | Bader charges likewise", "nearest_atoms": ["Pd1 | 0.00 0.00 0.00 | -0.03 -0.02 0.02 | 0.56 0.91 | -0.06 -0.03", "P1 | -1.32 -1.34 1.36 | -0.07 -0.04 0.02 | 0.07 0.29 | -0.60 -0.73", "P2 | 1.28 1.33 1.43 | 0.05 0.02 -0.05 | 0.21 0.29 | -0.68 -0.73", "P3 | 1.30 -1.42 -1.34 | 0.03 0.05 -0.01 | 0.24 0.29 | -0.70 -0.73", "P4 | -1.40 1.35 -1.34 | 0.01 0.00 0.00 | 0.28 0.29 | -0.72 -0.73", "Ga1 | 2.66 2.69 0.01 | 0.03 0.02 0.01 | 0.01 0.03 | 0.95 0.96", "Ga2 | 2.67 -0.01 -2.70 | 0.02 -0.01 -0.01 | 0.01 0.03 | 0.95 0.96", "Ga3 | -0.03 2.72 -2.72 | -0.01 -0.01 0.01 | 0.02 0.03 | 0.96 0.96", "Ga4 | -2.73 -2.71 -0.02 | -0.03 -0.02 0.04 | 0.01 0.03 | 0.95 0.96", "Ga5 | -2.73 0.03 2.73 | -0.02 -0.04 0.01 | 0.01 0.03 | 0.95 0.96"]}, "curves_in_HSE06": {"columns": "x | Q in u½Å | the cell's energy in eV above its own minimum, of Pd_Ga(+1) | of Pd_Ga(0). Brackets mark a point that the curve leaves out, as one charge's electrons are changing their state there or before it, and a dash one that wasn't obtained.", "points": ["-5.69 | -8.82 | 2.585 | 3.890", "-4.15 | -6.43 | 1.394 | 2.404", "-2.72 | -4.21 | 0.601 | 1.293", "-1.33 | -2.06 | 0.143 | 0.519", "0.00 | 0.00 | 0.000 | 0.098", "0.25 | 0.39 | 0.005 | 0.055", "0.50 | 0.78 | 0.020 | 0.025", "0.75 | 1.16 | 0.044 | 0.006", "1.00 | 1.55 | 0.078 | 0.000", "2.19 | 3.40 | (0.248) | 0.142", "3.44 | 5.33 | – | 0.603", "4.70 | 7.29 | – | 1.400", "6.04 | 9.36 | – | 2.592"]}, "host_crystal": {"primitive_cell_Å": ["2.7260 -2.7260 0.0000", "-2.7260 0.0000 -2.7260", "2.7260 2.7260 0.0000"], "supercell_matrix": [[-3, -6, -3], [-3, 0, 3], [-3, 0, -3]], "nearest_image_Å": 16.4, "means_over_directions_in_r²SCAN": {"optical_permittivity": 9.38, "static_permittivity": 11.4, "mean_longitudinal_optical_phonon_meV": 49}, "masses_of_one_band_and_valley_in_HSE06": {"electron": {"density_of_states": 0.38, "harmonic_mean": 0.3}, "hole": {"density_of_states": 0.66, "harmonic_mean": 0.23}}}, "notes_on_the_results": {"notes_with_values_in_HSE06_unless_they_name_another_method": ["In the search for starts Pd_Ga(0) had another spin within 0.1 eV, so its spin is undecided.", "In this host bonds that should be equal can come out slightly unequal. "]}, "run_times": ["HSE06 relaxation and search for lower electronic states in our DFT code, 3 runs (216 atoms): 47 to 66 s each on one H100.", "HSE06 in our DFT code: both charges' relaxations, the points of both curves, and the searches for lower electronic states (216 atoms): 492 s on one H100.", "HSE06 relaxation of the perfect supercell, and band edges in the primitive cell, in our DFT code (216 atoms): 11 s on one H200.", "HSE06 electron–phonon couplings with the band edges in our DFT code (216 atoms): 428 s on one H100.", "DD-r²SCAN in our DFT code: both charges' relaxations, the points of both curves, and the searches for lower electronic states (216 atoms): 660 s on one H100.", "DD-r²SCAN relaxation of the perfect supercell, and band edges in the primitive cell, in our DFT code (216 atoms): 14 s on one H100.", "HISS in our DFT code: both charges' relaxations, the points of both curves, and the searches for lower electronic states (216 atoms): 489 s on one H100.", "HISS relaxation of the perfect supercell, and band edges in the primitive cell, in our DFT code (216 atoms): 25 s on one H200.", "r²SCAN in our DFT code: both charges' relaxations, the points of both curves, and the searches for lower electronic states (216 atoms): 2,829 s on 32 vCPUs (AMD EPYC 9755).", "r²SCAN relaxation of the perfect supercell, and band edges in the primitive cell, in our DFT code (216 atoms): 40 s on 32 vCPUs (AMD EPYC 9755)."]}